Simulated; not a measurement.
{"title": "W dissolved in Ni₃Si", "series": ["Guests in Ni₃Si, between the sites", "Guests in Ni₃Si, on the Ni site", "Guests in Ni₃Si, on the Si site", "W in silicides, between the sites", "W in silicides, on a metal's site", "W in silicides, on a non-metal's site"], "method": "Plane-wave PAW DFT in our DFT code, in a neutral periodic cell of the ideal crystal, of fixed size, at 0 K, with no zero-point energy or spin–orbit coupling. The learned potential PET-MAD-S 1.6 proposed starting structures, and gives none of the values. r²SCAN relaxed them with quicker settings: a 2×2×2 k-mesh, a smearing of 0.2 eV, coarser grids, larger cores for a host's late metals, and plane waves that fade out around 390 eV. r²SCAN's energies are single points at those structures, on a 7×7×7 mesh (interpolated from a coarser one) with that cutoff at 510 eV and a search for lower electronic and magnetic states, and are extrapolated from a smearing of 0.1 eV to none. PBEsol, RPBE and optB86b-vdW gave single points on the coarse mesh, with spin only where r²SCAN has moments and with those structures stretched to each one's own lattice, and take r²SCAN's correction for the mesh.", "definitions": "A solution energy is that of putting one guest atom in the crystal, and is positive where that costs energy. The guest comes from body-centred cubic W. A removed host atom goes to a reservoir at either of two limits. Each is where the host meets that pure element (face-centred cubic Ni; diamond-cubic Si) or, if that comes first, where the other element's vacancies cost nothing. Each method has its own limits, which are named as in r²SCAN. These are outer bounds, which ignore antisites, the host's other compounds and any that the guest would form. A relaxation volume is by how much the defect would swell a free crystal, from the cell's pressure. The strain energy is roughly what that swelling would take off the solution energy, and hasn't been taken off. A route's highest saddle includes the making of any vacancy, and so is its activation energy in equilibrium, along its easiest direction. Routes and sites that aren't listed aren't compared, and may be lower.", "known_errors": "These solution energies haven't been checked against measurements. Interstitials' barriers in compounds haven't been checked against measurements. In compounds, activation energies were on average 51% off the measured ones, and 9 of 10 were too high. That misses our mark for the values. In tests, a final mesh 1.6 times as dense moved 9 solution energies by 0.03 eV on average (0.9% of their size, and 0.06 eV at most). Cells of twice the size moved 15 solution energies by 0.05 eV on average (1.4% of their size, and 0.19 eV at most). VASP in our DFT code's place moved 9 solution energies by 0.01 eV on average (0.3% of their size, and 0.03 eV at most).", "doubts": ["Some of these results are doubtful; see the notes after them."], "host": {"name": "Ni₃Si", "structure": "Cu₃Au type", "space_group": "Pm-3m (221)", "r²SCAN lattice constants, Å": [3.464, 3.464, 3.464], "r²SCAN bulk modulus, GPa": 240, "supercell": "108 sites, at least 10.39 Å from their images", "formation energy, eV per atom": {"r²SCAN": -0.43, "PBEsol": -0.53, "RPBE": -0.43, "optB86b-vdW": -0.45}, "r²SCAN mean Bader charges, e": {"Ni": -0.16, "Si": 0.47}, "r²SCAN chemical potentials, in eV from the pure elements'": {"Ni-rich": {"Ni": 0.0, "Si": -1.74}, "Si-rich": {"Ni": -0.58, "Si": 0.0}}}, "sites": {"on the Ni site": {"solution energy, eV": {"against pure Ni": {"r²SCAN": 1.89, "PBEsol": 1.87, "RPBE": 1.67, "optB86b-vdW": 1.76}, "Ni-rich": {"r²SCAN": 1.89, "PBEsol": 1.87, "RPBE": 1.67, "optB86b-vdW": 1.76}, "Si-rich": {"r²SCAN": 1.31, "PBEsol": 1.17, "RPBE": 1.1, "optB86b-vdW": 1.16}}, "agreement": "r²SCAN, PBEsol, RPBE and optB86b-vdW put its value against pure Ni from 1.67 to 1.89 eV, a spread of 12% of r²SCAN's value.", "in r²SCAN": {"guest's nearest atoms' distances, Å": {"Ni": [2.5, 2.5, 2.5, 2.5, 2.5, 2.5, 2.5, 2.5], "Si": [2.58, 2.58, 2.58, 2.58]}, "guest's Bader charge, e": 0.6, "guest's Bader volume, Å³": 13.3, "guest's moment, μB": 0.0, "relaxation volume, Å³": 8.0, "those distances in the perfect crystal, Å": {"Si": [2.45, 2.45, 2.45, 2.45], "Ni": [2.45, 2.45, 2.45, 2.45, 2.45, 2.45, 2.45, 2.45]}, "guest's distance from the site, Å": 0.0, "largest move of a host atom, Å": 0.13, "strain energy of the fixed cell, eV": 0.04, "atoms around the guest (x y z from it, Å)": "Ni -1.76 0.00 -1.77; Ni 0.00 -1.76 -1.77; Ni -1.76 0.00 1.77; Ni 0.00 -1.76 1.77; Ni 0.00 1.76 -1.77; Ni 1.76 0.00 -1.77; Ni 1.76 0.00 1.77; Ni 0.00 1.76 1.77; Si 1.82 -1.82 0.00; Si -1.82 -1.82 0.00; Si 1.82 1.82 0.00; Si -1.82 1.82 0.00; Ni 0.00 -3.44 0.00; Ni 3.44 0.00 0.00; Ni -3.44 0.00 0.00; Ni 0.00 3.44 0.00; Ni 0.00 0.00 -3.48; Ni 0.00 0.00 3.48"}}, "on the Si site": {"solution energy, eV": {"against pure Si": {"r²SCAN": 1.79, "PBEsol": 1.8, "RPBE": 1.58, "optB86b-vdW": 1.53}, "Ni-rich": {"r²SCAN": 0.05, "PBEsol": -0.32, "RPBE": -0.13, "optB86b-vdW": -0.28}, "Si-rich": {"r²SCAN": 1.79, "PBEsol": 1.8, "RPBE": 1.58, "optB86b-vdW": 1.53}}, "agreement": "r²SCAN, PBEsol, RPBE and optB86b-vdW put its value against pure Si from 1.53 to 1.80 eV, a spread of 15% of r²SCAN's value.", "in r²SCAN": {"guest's nearest atoms' distances, Å": {"Ni": [2.48, 2.48, 2.48, 2.48, 2.48, 2.48, 2.48, 2.48, 2.48, 2.48, 2.48, 2.48]}, "guest's Bader charge, e": 0.89, "guest's Bader volume, Å³": 12.6, "guest's moment, μB": 0.0, "relaxation volume, Å³": 5.3, "those distances in the perfect crystal, Å": {"Ni": [2.45, 2.45, 2.45, 2.45, 2.45, 2.45, 2.45, 2.45, 2.45, 2.45, 2.45, 2.45]}, "guest's distance from the site, Å": 0.0, "largest move of a host atom, Å": 0.03, "strain energy of the fixed cell, eV": 0.02, "atoms around the guest (x y z from it, Å)": "Ni 0.00 1.75 1.75; Ni 1.75 1.75 0.00; Ni 0.00 1.75 -1.75; Ni 1.75 0.00 -1.75; Ni -1.75 1.75 0.00; Ni 1.75 0.00 1.75; Ni -1.75 0.00 -1.75; Ni 1.75 -1.75 0.00; Ni 0.00 -1.75 -1.75; Ni -1.75 0.00 1.75; Ni -1.75 -1.75 0.00; Ni 0.00 -1.75 1.75; Si 0.00 3.46 0.00; Si 3.46 0.00 0.00; Si 0.00 0.00 -3.46; Si -3.46 0.00 0.00; Si 0.00 0.00 3.46; Si 0.00 -3.46 0.00"}}, "added, as an interstitial": {"solution energy, eV": {"r²SCAN": 5.13, "PBEsol": 5.02, "RPBE": 4.41, "optB86b-vdW": 4.63}, "agreement": "r²SCAN, PBEsol, RPBE and optB86b-vdW put it from 4.41 to 5.13 eV, a spread of 14% of r²SCAN's value.", "in r²SCAN": {"form": "The guest is on a site of Ni, 0.19 Å from its centre. Empty or shared site: Ni (2.3 Å from the guest). An atom of Ni (2.5 Å from the guest) lies off the sites, 2.08 Å from an atom of Ni. An atom of Ni (2.5 Å from the guest) lies off the sites, 2.08 Å from an atom of Ni.", "guest's nearest atoms' distances, Å": {"Ni": [2.5, 2.5, 2.5, 2.52, 2.52, 2.57, 2.58, 2.58, 2.6, 3.22], "Si": [2.62, 2.62, 2.64, 2.64]}, "guest's Bader charge, e": 0.8, "guest's Bader volume, Å³": 13.1, "guest's moment, μB": 0.07, "relaxation volume, Å³": 25.6, "atoms around the guest (x y z from it, Å)": "Ni 0.00 1.59 1.92; Ni 1.88 1.60 0.39; Ni -1.88 1.60 0.39; Ni -1.04 1.56 -1.68; Ni 1.04 1.56 -1.68; Ni 0.00 -1.96 -1.66; Ni 1.75 -1.90 0.10; Ni -1.75 -1.90 0.10; Ni 0.00 -1.85 1.82; Si 1.93 -0.41 -1.73; Si -1.93 -0.41 -1.73; Si -1.81 -0.18 1.92; Si 1.81 -0.18 1.92; Ni 0.00 3.22 0.02; Ni 0.00 -0.12 -3.28; Ni -3.48 -0.18 0.10; Ni 3.48 -0.18 0.10", "strain energy of the fixed cell, eV": 0.44}}}, "compared": {"Ni-rich": {"lowest of these sites": {"r²SCAN": "Si site", "PBEsol": "Si site", "RPBE": "Si site", "optB86b-vdW": "Si site"}, "each route's highest saddle over the guest on its lowest site, eV": {"as an interstitial": {"r²SCAN": 6.89, "PBEsol": 7.11, "RPBE": 6.02, "optB86b-vdW": 6.46}, "by Ni vacancies": {"r²SCAN": 4.18, "PBEsol": 4.65, "RPBE": 3.87, "optB86b-vdW": 4.27}}, "lowest of these routes": {"r²SCAN": "by Ni vacancies", "PBEsol": "by Ni vacancies", "RPBE": "by Ni vacancies", "optB86b-vdW": "by Ni vacancies"}}, "Si-rich": {"lowest of these sites": {"r²SCAN": "Ni site", "PBEsol": "Ni site", "RPBE": "Ni site", "optB86b-vdW": "Ni site"}, "each route's highest saddle over the guest on its lowest site, eV": {"as an interstitial": {"r²SCAN": 5.62, "PBEsol": 5.62, "RPBE": 4.8, "optB86b-vdW": 5.03}, "by Ni vacancies": {"r²SCAN": 1.75, "PBEsol": 1.75, "RPBE": 1.5, "optB86b-vdW": 1.63}}, "lowest of these routes": {"r²SCAN": "by Ni vacancies", "PBEsol": "by Ni vacancies", "RPBE": "by Ni vacancies", "optB86b-vdW": "by Ni vacancies"}}}, "notes_on_the_results": {"doubts": ["The route by Ni vacancies has doubts, which its own record lists."]}, "run_times": ["r²SCAN relaxation of the perfect supercell, in our DFT code (108 atoms): 38 s on 16 vCPUs (AMD EPYC).", "r²SCAN single points at the full cutoff, on the fine mesh with a search for lower electronic states, and on the coarse mesh, in our DFT code, 6 runs (108 to 109 atoms): 43 to 103 s each on one H100.", "single points in PBEsol, RPBE, optB86b-vdW, in our DFT code, 4 runs (108 to 109 atoms): 15 to 34 s each on one H100.", "relaxations of a reference crystal or molecule in each functional, in our DFT code, 8 runs (1 to 8 atoms): 6 to 20 s each on 8 vCPUs (AMD EPYC).", "a search for single sites' forms with the learned potential PET-MAD-S 1.6, which only proposes structures, 2 runs (108 atoms): 68 to 80 s each on 4 vCPUs (Intel Xeon).", "r²SCAN relaxations of one site, in our DFT code, 2 runs (108 atoms): 131 to 137 s each on 8 vCPUs (AMD EPYC 9755).", "a search for forms and paths with the learned potential PET-MAD-S 1.6, which only proposes structures (109 atoms): 3,725 s on 8 vCPUs (AMD EPYC).", "a stretch of the search for the lowest path, which is many r²SCAN relaxations and elastic bands, in our DFT code (109 atoms): 320 s on one H100."]}